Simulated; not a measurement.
{"formula": "Zr2At3Cl3", "space_group": "Amm2", "property": "refractive index and optical absorption", "method": {"name": "r²SCAN+rVV10 by independent particles, moved to HSE06's gap, without excitons, local fields, phonons or spin–orbit coupling", "program": "dft", "known_error": "In our tests on 54 crystals with direct gaps over 1.2 eV, it missed the refractive index measured below the gap by 3% on average, while Abbe numbers were about a quarter too high, and absorption near the edge was often only half the measured."}, "notes": ["Coordinates of k are in the reciprocal axes of the conventional cell.", "The remaining notes are on the crystal's structure and ground state.", "Nearly all the compounds of At from which the hull is built are copies of like elements' compounds, so a missing competing phase is likelier than usual.", "Spin–orbit coupling, left out unless a result names it, is strong in At. In our r²SCAN tests it raised four astatides' formation energies by 0.2 eV per At atom, lowered KAtF₄'s by as much, and narrowed the astatides' gaps by up to 0.9 eV."], "caution": "Some of these results are doubtful; see the notes after them.", "structure": {"cell": {"a": 6.298, "b": 12.189, "c": 7.346}, "sites": [["Zr", "4c", 0.2374, 0, 0], ["At", "2a", 0, 0, 0.3483], ["At", "4e", 0.5, 0.1845, 0.1484], ["Cl", "2b", 0.5, 0, 0.7264], ["Cl", "4d", 0, 0.1399, 0.8395]], "relaxed_in": "r²SCAN+rVV10", "starting_structure": "a guess, made by putting other elements into another crystal's structure, with its cell estimated from like compounds, by learned potentials and a fit to DFT's volumes"}, "values": {"refractive_index_at_long_wavelengths": 3.0, "electronic_permittivity": 10.3, "refractive_index_at_589_nm": 1.77, "refractive_index_at_589_nm_by_polarisation": {"along a": 0.6, "along b": 2.39, "along c": 2.32}, "birefringence_at_long_wavelengths": 2.383, "birefringence_at_589_nm": 1.792, "abbe_number": null, "onset_of_direct_absorption_at_1_per_μm_eV": 0.82, "onset_above_band_gap_eV": 0.1, "onset_of_direct_absorption_at_10_per_μm_eV": 0.89, "direct_absorption_at_589_nm_per_μm": 13, "efficiency_of_an_ideal_solar_cell_0.5_μm_thick_by_direct_absorption_percent": 21.7}, "ground_state": {"method": "r²SCAN+rVV10", "program": "dft", "energy_above_hull_meV_per_atom": 29, "magnetic_order": "none"}, "notes_on_the_results": {"notes": ["Every transition is moved up by 0.42 eV, which makes the least direct gap 0.79 eV, as in HSE06. The band gap in HSE06 is 0.72 eV, and without phonons nothing is absorbed between the two.", "The transition across r²SCAN+rVV10's least direct gap, at a point near k = (0.5, 0, 0.61), is forbidden or nearly so: its Kane energy 2|p|²/m is under 0.01 eV. The first transition at that point whose mean Kane energy is 1 eV or more lies 0.49 eV higher.", "Some polarisation reaches 1 per μm at 0.80 eV, and at 2.69 eV all of them do, a spread of 1.89 eV. By axis, it is first reached at 0.80 eV along a, 2.48 eV along b and 2.69 eV along c.", "Up to 8 eV, the mean ε₂, smoothed by 0.1 eV, has peaks of 17 at 1.0 eV, 3.4 at 3.9 eV and 6.7 at 7.0 eV.", "Light of 589 nm lies above the direct gap, so the index there is the real part of a complex one, which we haven't tested and which can change fast with the wavelength. The mean index rises by 0.2932 from 656 to 486 nm, for an Abbe number of 2.6, which doesn't count, since the crystal absorbs at or near those wavelengths.", "The mean indices, the absorption, its onsets and the efficiency are from n and k averaged over the three principal polarisations, whose permittivities are the eigenvalues of the complex tensor. The electronic permittivity is the mean of those eigenvalues in the static limit, and so needn't be the mean index squared. At 589 nm the three polarisations have indices of 0.60, 2.32 and 2.39, and coefficients 4πk/λ of 38, 0.35 and 0.37 per μm. Where the polarisations differ much, a real film or powder can be far from their mean, depending on its grains' size and orientation. Strong transitions at lower photon energies push at least one polarisation's ε₁ near or below zero there. Local fields and those transitions' lifetimes would move and weaken that resonance, so the values at this wavelength are only rough.", "Sunlight (AM1.5G) offers 59.8 mA/cm² above the band gap of 0.72 eV, of which a film 500 nm thick on a mirror, with no reflection at its front, absorbs 53.9 by direct transitions. With only the radiative loss of a perfect absorber with that gap, a film's efficiency would be 21.7%. That is as uncertain as the absorption near the edge.", "The shift exceeds the gap that it corrects, so the strength of the absorption near the edge is uncertain. Local fields would lower the index and the absorption most for light polarised perpendicular to its chains. If p, d or f levels of At form a band edge, spin–orbit coupling mixes them, which can brighten a weak or forbidden transition, though not one that parity forbids, and can shrink the spread between polarisations.", "Where absorption is strong near so narrow a direct gap, a small error in that gap changes the index greatly, even at long wavelengths. So the index, the permittivity and any birefringence may be far off.", "The onsets share the error of HSE06's gap. In our tests on 27 semiconductors to which it gave under 1 eV, HSE06 missed the measured gap by 0.2 eV on average.", "The remaining notes are on the crystal's structure and ground state.", "In r²SCAN+rVV10, a gap as narrow as this crystal's is often half the real one, or less."]}, "run_times": {"this_property": ["HSE06 single point with band energies, 2 runs (8 atoms, 64 k-points, bands at 4 k-points): 24 to 68 s each on 16 vCPUs.", "r²SCAN+rVV10 single point with independent-particle optics, 2 runs (8 atoms, 120 k-points): 68 s (1 k-point for the optics, 22 empty bands) and 38 min (59 empty bands, k·p interpolation between the k-points) on 4 vCPUs (Intel Xeon).", "Together these used 3.0 vCPU-hours."]}}